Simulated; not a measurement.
{"material": "amorphous SiO₂/largely crystalline HfO₂ with an oxide layer of Dy, at 10.9×10¹⁴ cations/cm²", "family": "thinner and thicker dipole layers between amorphous silica and largely crystalline hafnia", "design": {"dopant": "Dy", "codopant": null, "share": 50, "cations": 12}, "added_cations_1e14_per_cm2": {"Dy": 10.88}, "method": "Learned potentials made this structure. NEP89 quenched the two films, and PET-MAD relaxed them, and then, with every mass set to 25 u, melted the middle of the stack at 5000 K, held it at 3200 K for 4.5 ps, cooled it to 1400 K in 9 ps and then to 100 K, and relaxed it. r²SCAN in our DFT code at 500 eV (PAW, Γ point, dipole correction) then relaxed it for up to 12 steps, towards 0.12 eV/Å. Atoms tagged 0 stayed where the potentials put them, and those tagged 2 moved as one body. The undoped stacks' and crystalline oxides' values were calculated beforehand in our DFT code, with the same PAW files. A threshold shift is the vacuum step of a blank, which is the same stack with a layer of HfO₂, less this stack's. The learned potential is poor for open 4f shells, so it melted Y in place of Dy, and only the DFT relaxation tells the two apart. There Dy is trivalent, with its 4f electrons held in the core, so their levels are left out of the gap. The blank's layer has as many cations as this one. What HSE06 adds to the blank is taken from a blank with eight. No cell was tested for whether bonds still join the silica to the hafnia.", "check_against_measurements": "At this dose the method failed its check. With La, Al and Y, mean shifts from the blank were 0.37 V off, where predicting no shift gives 0.29, though the three came out in the measured order. From the stack with no layer, which wasn't the check's zero, they were 0.20 V off. The measured values were interpolated or scaled from other doses, and the other elements and quantities are unchecked at this one. Measured with Dy alone, in other stacks: about −0.25 V from a 1 nm cap, of which an unknown share reached the interface (Van Elshocht et al., Journal of Vacuum Science and Technology B 27, 209, 2009).", "limits": "There is no silicon channel, gate metal or fixed charge, and the layer was put at the interface by hand. The potentials have no explicit long-range electrostatics. PET-MAD's energies favour large dipoles more than r²SCAN's do, so it probably exaggerates differences between layers. The slab's free faces can set its gap. The melt's height is fixed by an assumed volume for each oxide, which the added thickness mostly repeats.", "note": "This is one small glass. Its step scatters from glass to glass by 0.6 to 1.2 V, depending on the layer, so only the mean of many is a prediction. A state's shares are as our DFT code divides it among the atoms, and another division would give other shares.", "caution": "Some of these results are doubtful; see the notes after them.", "zero_of_the_shifts": "The blank only adds HfO₂ to HfO₂, which should shift nothing, yet its vacuum step lies 0.41 ± 0.05 V from that of the stack with no layer, for an unknown cause. So the zero of these shifts is unsure by about that much, and those from the blank were mostly more negative than the measured ones.", "threshold_shift_of_all_cells_V": {"mean": -0.648, "standard_error": 0.07, "cells": 127, "mean_from_the_stack_with_no_layer": -0.243}, "r2SCAN": {"vacuum_step_hafnia_less_silica_eV": -1.267, "slab_gap_eV": 4.126, "highest_filled_state_shares": {"Si": 0.01, "O": 0.95, "Hf": 0.02, "Dy": 0.02}, "lowest_empty_state_shares": {"Si": 0.0, "O": 0.42, "Hf": 0.54, "Dy": 0.04}, "threshold_shift_V": -0.577, "largest_force_left_eV_per_angstrom": 0.107, "dopants": {"Dy": {"effective_coordination_number": 5.23, "oxygen_bond_angstrom": 2.261, "share_of_its_oxygens_on_Si": 0.43, "share_of_its_oxygens_on_Hf": 0.61}}, "Si_O_Si_bridges": 39, "oxygens_on_one_Si": 18, "O_O_bonds": 0}, "structure_from_the_learned_potentials": {"cell_angstrom": [10.5, 10.5, 31.0], "elements": "Si O O O O Si O Si O O O O O O O O Si O O O O Si Si O Si Si Si Si O O O O O O O O O Si O O O Si Si O O O Si O Si Si Si Si O O Si O O O O O O O Si Si O O Si Si O Si O O Hf O O O Hf O O Hf O Hf Hf Hf O O O Hf Hf Hf O O O O O O O O O O O Hf O Hf Hf O O O Hf Hf O Hf O Hf O O O O O Hf Hf O O O O O Hf O O O O Hf Hf O Hf O O O O O O O Hf Hf Dy Dy O O Dy Dy O O Dy Dy Dy Dy Dy Dy O O Dy O O O O Dy O O O O O O O O", "tags": "111110011001101000000000011101110111111111001001100110110110101100000001212111111121211212121212122122221121111111212222212221112212211122221222111111111111111111111111111111", "positions_angstrom": [[1.364, 10.235, 11.82], [7.506, 4.354, 11.589], [0.935, 7.745, 14.77], [2.879, 7.687, 11.527], [7.686, 0.318, 14.627], [8.188, 0.898, 7.016], [1.486, 5.811, 5.367], [6.756, 1.436, 13.88], [0.635, 6.383, 12.536], [5.612, 6.841, 7.363], [10.018, 4.666, 8.626], [1.916, 2.613, 11.342], [3.115, 8.65, 15.864], [2.063, 1.444, 7.987], [8.779, 9.221, 10.545], [3.98, 1.221, 6.038], [5.26, 0.381, 6.609], [0.76, 6.857, 7.682], [5.217, 0.581, 8.21], [10.128, 4.132, 6.12], [8.543, 2.496, 7.342], [6.962, 6.324, 8.162], [1.515, 7.2, 6.276], [6.756, 0.891, 6.204], [4.861, 9.972, 9.318], [2.005, 6.351, 11.483], [0.404, 2.204, 11.123], [1.623, 1.254, 16.029], [9.312, 0.175, 6.042], [6.577, 2.753, 14.799], [9.09, 7.913, 13.578], [2.812, 5.224, 12.387], [3.102, 7.544, 6.49], [1.302, 10.381, 15.139], [5.3, 1.0, 13.323], [4.253, 0.091, 10.644], [6.246, 9.335, 9.94], [4.28, 7.545, 15.583], [1.543, 10.301, 10.192], [0.002, 1.765, 9.592], [6.424, 5.571, 9.536], [8.436, 3.368, 12.415], [1.259, 4.335, 6.08], [4.125, 8.691, 8.625], [1.522, 5.794, 10.017], [7.865, 5.227, 7.297], [2.407, 1.551, 6.357], [5.138, 3.477, 10.828], [1.515, 8.916, 15.772], [0.943, 5.465, 8.503], [9.067, 4.085, 7.375], [7.765, 9.153, 9.333], [9.881, 3.319, 11.666], [0.387, 9.993, 7.906], [0.16, 7.724, 13.337], [7.759, 1.848, 12.565], [1.448, 0.438, 5.661], [0.472, 8.985, 12.376], [4.304, 4.256, 14.185], [7.754, 7.709, 8.595], [0.134, 0.86, 12.079], [8.077, 10.421, 8.361], [6.069, 4.771, 10.927], [4.228, 5.507, 13.194], [0.643, 8.482, 5.723], [5.111, 9.277, 6.284], [0.287, 9.986, 6.283], [4.492, 8.036, 7.168], [2.027, 2.975, 5.623], [0.948, 0.635, 8.907], [1.867, 4.512, 7.583], [4.124, 6.335, 16.633], [8.455, 9.73, 24.094], [5.869, 6.352, 21.45], [4.574, 9.724, 25.581], [3.987, 7.388, 19.483], [0.842, 10.276, 19.076], [6.591, 9.704, 18.232], [0.293, 1.69, 19.888], [4.975, 5.842, 18.335], [0.432, 10.059, 21.217], [4.473, 7.914, 21.413], [0.62, 0.969, 25.192], [7.339, 8.019, 14.839], [7.34, 0.982, 23.811], [2.793, 0.294, 19.337], [8.645, 6.109, 22.025], [5.872, 0.976, 25.205], [7.518, 5.868, 20.358], [3.212, 6.215, 24.1], [9.253, 9.952, 18.742], [1.765, 9.717, 25.619], [8.536, 7.78, 20.061], [4.574, 6.218, 25.582], [7.187, 6.163, 15.245], [1.767, 6.214, 25.619], [3.33, 9.498, 21.994], [7.02, 6.23, 25.633], [1.77, 2.715, 25.618], [0.719, 8.212, 19.664], [4.624, 4.474, 23.617], [0.623, 7.967, 25.196], [4.621, 0.972, 23.62], [0.622, 4.467, 25.195], [6.657, 2.626, 18.831], [0.658, 1.078, 17.322], [4.578, 2.726, 25.574], [6.301, 4.099, 20.289], [10.392, 3.967, 18.131], [10.103, 8.19, 21.432], [9.012, 2.866, 22.026], [7.495, 9.632, 19.959], [3.351, 6.166, 21.924], [10.11, 4.622, 21.548], [9.867, 0.981, 23.608], [5.742, 9.437, 20.926], [9.872, 7.975, 23.612], [4.625, 7.966, 23.623], [9.825, 9.73, 25.566], [5.871, 4.477, 25.207], [8.458, 6.23, 24.1], [10.01, 4.507, 16.184], [7.343, 7.978, 23.815], [7.02, 2.728, 25.627], [7.017, 9.728, 25.624], [8.398, 2.809, 17.678], [4.629, 4.594, 21.473], [8.534, 9.738, 21.901], [2.094, 0.967, 23.804], [9.826, 6.225, 25.573], [1.134, 4.174, 20.363], [8.456, 2.731, 24.096], [3.21, 9.718, 24.102], [3.598, 2.813, 21.803], [9.514, 1.073, 21.335], [0.615, 6.443, 21.583], [9.869, 4.478, 23.611], [2.098, 7.965, 23.81], [7.342, 4.484, 23.816], [2.094, 4.466, 23.805], [0.274, 5.912, 18.308], [9.828, 2.726, 25.568], [5.873, 7.974, 25.209], [3.21, 2.718, 24.097], [4.431, 0.721, 21.359], [1.896, 6.266, 19.812], [5.726, 4.071, 17.466], [3.239, 1.24, 16.461], [8.1, 0.306, 16.921], [0.517, 4.233, 14.316], [8.533, 8.718, 16.287], [6.819, 6.447, 18.565], [7.827, 4.255, 15.849], [4.561, 10.498, 17.855], [4.512, 9.047, 12.348], [9.624, 7.742, 17.977], [3.928, 1.972, 11.754], [8.598, 9.864, 12.484], [1.42, 2.498, 15.006], [6.629, 8.817, 13.032], [4.636, 2.91, 15.887], [0.934, 8.845, 17.259], [4.91, 1.722, 19.427], [5.378, 5.781, 12.061], [9.002, 4.584, 19.818], [2.504, 2.653, 19.542], [2.718, 10.45, 12.63], [5.567, 8.486, 15.759], [3.766, 4.713, 19.602], [6.046, 1.457, 17.114], [4.169, 6.979, 14.024], [1.773, 3.552, 17.794], [8.896, 3.904, 13.87], [7.712, 1.192, 20.138]]}, "structure_after_r2SCAN": {"cell_angstrom": [10.5, 10.5, 31.0], "elements": "Si O O O O Si O Si O O O O O O O O Si O O O O Si Si O Si Si Si Si O O O O O O O O O Si O O O Si Si O O O Si O Si Si Si Si O O Si O O O O O O O Si Si O O Si Si O Si O O Hf O O O Hf O O Hf O Hf Hf Hf O O O Hf Hf Hf O O O O O O O O O O O Hf O Hf Hf O O O Hf Hf O Hf O Hf O O O O O Hf Hf O O O O O Hf O O O O Hf Hf O Hf O O O O O O O Hf Hf Dy Dy O O Dy Dy O O Dy Dy Dy Dy Dy Dy O O Dy O O O O Dy O O O O O O O O", "tags": "111110011001101000000000011101110111111111001001100110110110101100000001212111111121211212121212122122221121111111212222212221112212211122221222111111111111111111111111111111", "positions_angstrom": [[1.163, 10.438, 11.837], [7.214, 4.522, 11.734], [0.616, 7.844, 14.642], [2.644, 7.854, 11.533], [7.508, 0.493, 14.45], [8.188, 0.898, 7.016], [1.486, 5.811, 5.367], [6.578, 1.602, 13.7], [0.332, 6.573, 12.327], [5.612, 6.841, 7.363], [10.018, 4.666, 8.626], [1.683, 2.83, 11.254], [2.917, 8.836, 15.312], [2.063, 1.444, 7.987], [8.798, 9.22, 10.507], [3.98, 1.221, 6.038], [5.26, 0.381, 6.609], [0.76, 6.857, 7.682], [5.217, 0.581, 8.21], [10.128, 4.132, 6.12], [8.543, 2.496, 7.342], [6.962, 6.324, 8.162], [1.515, 7.2, 6.276], [6.756, 0.891, 6.204], [4.861, 9.972, 9.318], [1.785, 6.52, 11.444], [0.199, 2.357, 10.936], [1.501, 1.389, 15.763], [9.312, 0.175, 6.042], [6.476, 2.964, 14.549], [8.8, 8.053, 13.371], [2.478, 5.421, 12.48], [3.102, 7.544, 6.49], [1.028, 10.545, 14.879], [5.067, 1.212, 13.268], [4.196, 0.115, 10.615], [6.26, 9.377, 9.925], [4.069, 7.693, 15.357], [1.479, 10.379, 10.233], [-0.061, 1.778, 9.433], [6.396, 5.551, 9.485], [8.27, 3.443, 12.229], [1.259, 4.335, 6.08], [4.125, 8.691, 8.625], [1.493, 5.837, 9.997], [7.865, 5.227, 7.297], [2.407, 1.551, 6.357], [5.007, 3.484, 10.68], [1.319, 9.079, 15.48], [0.943, 5.465, 8.503], [9.067, 4.085, 7.375], [7.766, 9.153, 9.316], [9.512, 3.402, 11.204], [0.387, 9.993, 7.906], [-0.132, 7.87, 13.191], [7.558, 1.932, 12.353], [1.448, 0.438, 5.661], [0.27, 9.215, 12.408], [4.173, 4.358, 13.971], [7.754, 7.709, 8.595], [-0.067, 1.064, 11.964], [8.077, 10.421, 8.361], [5.877, 4.812, 10.838], [4.027, 5.627, 13.034], [0.643, 8.482, 5.723], [5.111, 9.277, 6.284], [0.287, 9.986, 6.283], [4.492, 8.036, 7.168], [2.027, 2.975, 5.623], [0.948, 0.635, 8.907], [1.867, 4.512, 7.583], [3.767, 6.498, 16.376], [8.313, 9.911, 23.72], [5.728, 6.538, 21.1], [4.432, 9.904, 25.206], [3.836, 7.562, 19.123], [0.769, 10.427, 18.811], [6.542, 9.887, 17.87], [0.227, 1.845, 19.603], [4.789, 5.991, 17.985], [0.298, 10.204, 20.925], [4.332, 8.09, 21.037], [0.478, 1.149, 24.817], [7.138, 8.21, 14.714], [7.198, 1.162, 23.437], [2.718, 0.448, 19.079], [8.502, 6.303, 21.648], [5.73, 1.157, 24.83], [7.356, 6.058, 19.982], [3.07, 6.395, 23.726], [9.184, 10.134, 18.476], [1.623, 9.897, 25.244], [8.402, 7.936, 19.68], [4.432, 6.398, 25.208], [7.061, 6.34, 15.072], [1.625, 6.394, 25.245], [3.192, 9.66, 21.63], [6.878, 6.41, 25.258], [1.628, 2.895, 25.244], [0.606, 8.367, 19.369], [4.482, 4.654, 23.242], [0.481, 8.147, 24.821], [4.479, 1.152, 23.245], [0.48, 4.647, 24.82], [6.526, 2.815, 18.498], [0.53, 1.263, 17.058], [4.436, 2.906, 25.199], [6.162, 4.269, 19.972], [10.301, 4.155, 17.818], [9.96, 8.331, 21.089], [8.869, 3.035, 21.643], [7.378, 9.792, 19.607], [3.209, 6.347, 21.553], [9.943, 4.797, 21.172], [9.725, 1.161, 23.233], [5.569, 9.622, 20.484], [9.73, 8.156, 23.237], [4.483, 8.146, 23.248], [9.683, 9.91, 25.191], [5.729, 4.657, 24.832], [8.316, 6.41, 23.726], [9.938, 4.707, 15.882], [7.201, 8.158, 23.44], [6.878, 2.908, 25.252], [6.875, 9.908, 25.25], [8.291, 3.008, 17.351], [4.491, 4.772, 21.121], [8.383, 9.905, 21.535], [1.952, 1.147, 23.429], [9.684, 6.405, 25.199], [0.948, 4.341, 19.955], [8.314, 2.911, 23.722], [3.068, 9.898, 23.727], [3.447, 2.999, 21.443], [9.385, 1.238, 20.976], [0.475, 6.587, 21.243], [9.727, 4.659, 23.236], [1.956, 8.145, 23.436], [7.2, 4.664, 23.442], [1.952, 4.646, 23.431], [0.169, 6.097, 17.982], [9.686, 2.907, 25.193], [5.731, 8.154, 24.835], [3.068, 2.898, 23.722], [4.262, 0.891, 20.98], [1.769, 6.431, 19.487], [5.549, 4.224, 17.151], [3.108, 1.284, 16.192], [8.063, 0.553, 16.668], [0.527, 4.404, 14.083], [8.45, 8.931, 16.023], [6.619, 6.621, 18.216], [7.766, 4.415, 15.542], [4.491, 10.638, 17.584], [4.246, 9.219, 12.402], [9.556, 7.932, 17.661], [3.72, 2.063, 11.617], [8.367, 10.035, 12.349], [1.398, 2.642, 14.743], [6.387, 9.036, 12.948], [4.502, 2.982, 15.61], [0.917, 9.024, 17.025], [4.774, 1.916, 19.067], [5.018, 5.869, 11.774], [8.84, 4.78, 19.444], [2.381, 2.821, 19.2], [2.535, 10.702, 12.599], [5.348, 8.599, 15.696], [3.616, 4.878, 19.269], [5.955, 1.619, 16.815], [4.134, 7.099, 13.82], [1.676, 3.719, 17.438], [8.94, 3.874, 13.636], [7.576, 1.366, 19.751]]}, "notes_on_the_results": {"known_limit": "Where our DFT code holds a lanthanide's 4f shell in the core, it uses pslibrary's PAW files with an added f projector. That projector was set by agreement with VASP, so a repeat in VASP isn't wholly independent. "}, "run_times": ["melt and quench of 2 cells with the learned potential PET-MAD, 64 runs (174 atoms): 2,479 to 5,408 s each on 4 vCPUs (AMD EPYC, Intel Xeon).", "r²SCAN relaxation in our DFT code, 127 runs (174 atoms): 151 to 1,354 s each on 16 vCPUs (AMD EPYC, Intel Xeon).", "HSE06 single point in our DFT code, 4 runs (174 atoms): 646 to 1,273 s each on 16 vCPUs (AMD EPYC, Intel Xeon)."]}